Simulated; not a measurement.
{"formula": "Cs2PmTbO4", "space_group": "P2/m", "property": "effective masses", "method": {"name": "r²SCAN without spin–orbit coupling or phonons, as the bare bands' conductivity masses, averaged over each edge's carriers at 300 K", "program": "Our DFT code and BoltzTraP2 26.3.1", "known_error": "We have no test with 4f electrons in the core, and in our tests against HSE06 with spin–orbit coupling, r²SCAN's mean masses were 8% off for the electrons of 12 semiconductors and 13% off for the holes of nine, which were mostly too light."}, "notes": ["A carrier's mass is the harmonic mean over directions.", "The distance to the next band is the least at one k-point, among the states within 0.1 eV of the edge.", "Real 4f levels, which are left out, can lie within the gap, and then take the place of a band edge.", "Coordinates of k are in the reciprocal axes of the conventional cell.", "The remaining notes are on the crystal's structure and ground state.", "Pm and Tb are calculated as trivalent, with their 4f electrons held in the core, so those moments and levels are left out. Their PAW files are pslibrary's, regenerated with an added f projector that was set by agreement with VASP.", "Tb's filled 4f level can really lie above the anions' bands, and narrow the gap greatly.", "The gap in r²SCAN is usually too narrow, unless a real 4f level lies inside it."], "structure": {"cell": {"a": 6.239, "b": 3.601, "c": 7.187, "beta": 106.82}, "sites": [["Cs", "1a", 0, 0, 0], ["Cs", "1e", 0.5, 0.5, 0], ["Pm", "1f", 0, 0.5, 0.5], ["Tb", "1g", 0.5, 0, 0.5], ["O", "2m", 0.2293, 0, 0.6676], ["O", "2n", 0.284, 0.5, 0.3335]], "relaxed_in": "r²SCAN", "starting_structure": "a calculated one from the Alexandria database"}, "values": {"electron_mass_mₑ": 0.52, "electron_masses_by_direction_mₑ": {"at 10° from a": 0.38, "along b": 0.56, "at 10° from the normal to the ab plane": 0.77}, "electron_density_of_states_mass_mₑ": 0.55, "effective_density_of_conduction_states_at_300_K_per_cm3": 1e+19, "conduction_bottom_at": "zone-boundary point k = (0.5, 0.5, −0.5)", "distance_to_the_next_conduction_band_eV": 0.15, "hole_mass_mₑ": 2.3, "hole_masses_by_direction_mₑ": {"along c": 1.8, "normal to the bc plane": 2.4, "along b": 2.9}, "hole_density_of_states_mass_mₑ": 5.0, "effective_density_of_valence_states_at_300_K_per_cm3": 2.8e+20, "valence_top_at": "Γ", "distance_to_the_next_valence_band_eV": 0.0}, "ground_state": {"method": "r²SCAN", "program": "our DFT code", "energy_above_hull_meV_per_atom": 8, "magnetic_order_without_4f_moments": "none"}, "run_times": {"this_property": ["Our DFT code, r²SCAN single point with band energies (8 atoms, 72 k-points, bands at 95 k-points): 10 s on 4 vCPUs (Intel Xeon).", "Our DFT code, r²SCAN single point with band energies, 4 runs (8 atoms, 72 k-points): from 4 s to 9 s (both of those: bands at 320 k-points) on 16 vCPUs, summing to 30 s.", "BoltzTraP2, band interpolation and Boltzmann transport (8 atoms, 7 bands, 614 irreducible k-points): 8 s on 4 vCPUs (AMD EPYC).", "Together these used 9.2 vCPU-minutes."]}}